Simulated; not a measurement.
{"formula": "Pb3(B3O7)(NO3)", "space_group": "Pnma", "property": "the band gap in LAK, TASK, mTASK or HLE17, semilocal stand-ins for a hybrid", "method": {"name": "a meta-GGA made for gaps, starting from the crystal as relaxed in r²SCAN", "program": "VASP 6.6.1", "settings": {"functional": "HLE17"}, "run_in": "HLE17", "in_general": "Each meta-GGA is self-consistent on the ground state's structure and magnetic order, without spin–orbit coupling. Against measured gaps, our mean signed errors for s–p semiconductors and for insulators over 4.5 eV were: TASK +0.1 and −0.5 eV, mTASK +0.4 and +0.5, LAK −0.2 and −2.4, HLE17 −0.3 and −1.7, and r²SCAN −0.6 and −2.5. All were low for oxides with empty d shells, and TASK averaged −0.7 in oxides and fluorides. VASP gives the levels, and our own scripts find the band edges. Any check in GPAW calls Libxc through a wrapper of our own for LAK and HLE17, and makes some of its PAW files afresh.", "caveats": ["HLE17's authors scaled its exchange and correlation empirically, partly to match semiconductors' measured band gaps, and this crystal may have been among those used."]}, "values": {"band_gap_in_HLE17_in_eV": 3.34, "excess_of_the_least_direct_gap_over_the_band_gap_in_HLE17_in_eV": 0}, "structure": {"cell": {"a": 10.392, "b": 7.987, "c": 11.162}, "sites": [["Pb", "4c", 0.2248, 0.25, 0.0387], ["Pb", "8d", 0.0802, 0.5206, 0.768], ["B", "4c", 0.1581, 0.25, 0.3046], ["B", "8d", 0.1243, 0.0982, 0.4969], ["N", "4c", 0.3863, 0.25, 0.5866], ["O", "4c", 0.0512, 0.25, 0.218], ["O", "4c", 0.1055, 0.25, 0.5559], ["O", "4c", 0.2801, 0.25, 0.2377], ["O", "4c", 0.3712, 0.25, 0.6977], ["O", "8d", 0.1038, 0.6137, 0.0308], ["O", "8d", 0.1216, 0.5448, 0.5628], ["O", "8d", 0.1519, 0.0958, 0.3772]], "relaxed_in": "r²SCAN", "starting_structure": "a measured one from the Crystallography Open Database"}, "notes_on_the_results": {"notes": ["Band gap in HLE17, by VASP, on the structure that r²SCAN gave: 3.34 eV, direct, at Γ.", "Band gap in r²SCAN itself, by our DFT code in the ground state: 3.52 eV, indirect, from Γ to the zone-boundary point k = (0.5, 0, 0.5). Here k is in the reciprocal axes of the conventional cell."]}, "run_times": {"this_calculation": ["VASP, HLE17 ground state and band-edge search (68 atoms, 12 k-points): 89 min on 16 vCPUs (AMD EPYC)."]}}